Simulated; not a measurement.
{"step": "BH2N(CH3)2* → BHN(CH3)2* + H*", "face": "Mo(321)", "about": "Part of a network of reactions for the thermal atomic layer deposition of Mo on itself. The slab was cut from the crystal at rev-vdW-DF2's lattice (a = 3.149 Å), and is 8.2 Å thick, with its lowest 45% of atoms held. It has narrow (110) terraces, between close-packed steps. In rev-vdW-DF2's tests of this slab with Cl, CO and an adatom, a finer k-mesh than the energies' moved an energy of adsorption by up to 0.02 eV (0.9%), a wider cell (where the site was the same) by 0.010 eV (0.5%), and more held layers by 0.007 eV (0.4%), where the percentages are of those energies' mean size.", "method": "Plane-wave PAW DFT in our DFT code. rev-vdW-DF2 made the structures and vibrations, from starts that learned potentials proposed, and r²SCAN+rVV10, optB88-vdW and RPBE are single points on those structures. optB88-vdW is close kin to rev-vdW-DF2, so their agreement shows little, and RPBE has no dispersion, so it binds large fragments too weakly. A star marks what is adsorbed. Each fragment is alone in its cell on a clean face, where a film that grows is crowded and rough. Energies are electronic, with no zero-point energy unless they say so. The slab is Mo66, with its lowest 30 atoms held, in a cell of 1.11 nm² by 25 Å, with a dipole correction. Its k-mesh is 2×2 shifted for structures and 3×3 for energies, which are extrapolated from a Gaussian smearing of 0.2 eV. Each energy had a search for lower electronic states. rev-vdW-DF2's also tested for a magnet, and the other methods have spin only where it found one. Wavenumbers are with the slab held still, so by the reduced mass the stretch of a bond to one of its atoms is too low, by up to about half where that atom is much the lighter. Reactants and products are each at their lowest found, and apart, from runs that aren't among those timed here. Free molecules and solids were relaxed in rev-vdW-DF2 too, in cells and meshes of their own, and each method has one cutoff for them and the slab. Atoms count as bonded within 1.22 times the sum of their covalent radii plus 0.1 Å, and hollows of different stacking aren't told apart.", "search": "The learned potential PET-MAD began 18 scans and 40 guesses with the bonds half made, and refined the lowest, which it also tried at 24 other places. Another learned potential climbed from 32 copies of the lowest tops. DFT tried 2 of the lowest paths, and a lower one may exist. Moves between sites and conformers are taken to be faster than the step. One calculator jumped between all these structures, which is the likely cause of any warning on its trajectory's energy.", "known_errors": ["Against 15 barriers of small molecules on Ru, Rh, Ir and NiAl, derived from measurements (three are those of functionals that match molecular beams, one of them RPBE), the mean absolute error was 0.41 eV (46% of the mean size) in rev-vdW-DF2, 0.50 (55%) in r²SCAN+rVV10, 0.35 (39%) in optB88-vdW and 0.16 (18%) in RPBE. On average rev-vdW-DF2 put the 7 from the gas 0.56 eV (77%) too low, the 5 splittings on the surface 0.29 eV (31%) too low and the 3 recombinations 0.28 eV (22%) too high. In rev-vdW-DF2, 29 differences between them of over 0.2 eV (0.87 on average) were 58% off, and 86% had the right sign. So rev-vdW-DF2 missed our pass mark (0.2 eV and 25%, with differences under 50% off and 85% right in sign). RPBE met it. Trends between faces are barely tested. No measured case had a halogen, a precursor or a large ligand, or was on Mo or a silicide.", "A random 162 steps were searched again on PET-MAD alone, about three times as hard and from another seed. In rev-vdW-DF2 its top was over 0.1 eV lower (about 14% of a typical barrier) in 24, and that much higher in 11. Only 10 of the lower ones were converged saddles that lead to the products, and those were at most 0.5 eV lower.", "As a test of the program alone, VASP made r²SCAN+rVV10 single points on the same structures for 1099 steps of smaller fragments without spin. Its barriers differed from our DFT code's by a mean 0.004 eV (0.6% of their mean size), and by at most 0.03."], "outcome": "The top is a saddle that was converged on DFT's forces, with a negative curvature along its mode. DFT relaxations from its two sides gave the structures before and after it. Those could stop at 0.05 eV/Å, so either may be a shelf and no true minimum.", "top_above_the_reactants_eV": {"rev-vdW-DF2": 0.21, "r²SCAN+rVV10": 0.21, "optB88-vdW": 0.31, "RPBE": 0.41, "range": "0.20 eV, 70% of their mean size (0.10 eV without RPBE)"}, "top_above_the_free_molecule_eV": {"rev-vdW-DF2": -2.14, "r²SCAN+rVV10": -2.45, "optB88-vdW": -1.93, "RPBE": -0.91, "range": "1.54 eV, 83% of their mean size (0.52 eV without RPBE)", "signs": "agree"}, "reaction_energy_eV": {"rev-vdW-DF2": -0.45, "r²SCAN+rVV10": -0.55, "optB88-vdW": -0.38, "RPBE": -0.32, "range": "0.23 eV, 54% of their mean size (0.17 eV without RPBE)", "signs": "agree"}, "rates": {"about": "By transition-state theory, at kT/h over the highest in free energy of the top and the two sides, with no tunnelling, diffusion or count of equivalent paths. Where two fragments meet, a constant is per site, and is to be multiplied by both coverages. The adsorbate's atoms vibrate harmonically on a rigid slab, with imaginary modes and those under 50 cm⁻¹ raised to that, which understates the entropy of what is loosely bound.", "°C": [200, 300, 400], "forward": {"rev-vdW-DF2_zero_point_change_to_the_top_eV": -0.14, "rev-vdW-DF2_prefactor_over_the_top_at_300_°C_per_s": "1.1e+13", "log10_rate_constant_per_s": {"rev-vdW-DF2": [12.2, 12.4, 12.6], "r²SCAN+rVV10": [12.1, 12.4, 12.5], "optB88-vdW": [11.1, 11.5, 11.8], "RPBE": [10.0, 10.6, 11.0], "range": [2.2, 1.8, 1.6], "range_without_RPBE": [1.1, 0.9, 0.8]}}, "backward": {"rev-vdW-DF2_zero_point_change_to_the_top_eV": -0.03, "rev-vdW-DF2_prefactor_over_the_top_at_300_°C_per_s": "6.4e+12", "log10_rate_constant_per_s": {"rev-vdW-DF2": [6.0, 7.3, 8.1], "r²SCAN+rVV10": [5.0, 6.4, 7.3], "optB88-vdW": [5.7, 7.0, 7.9], "RPBE": [5.2, 6.5, 7.5], "range": [1.0, 0.9, 0.8], "range_without_RPBE": [1.0, 0.9, 0.8]}}, "from_the_gas": {"about": "Of an ideal gas that is trapped at every collision, and then either leaves or takes this step, on 15 sites a nm².", "collisions_per_site_and_s_at_10_Pa": [11000.0, 9700.0, 9000.0], "log10_chance_per_collision": {"rev-vdW-DF2": [0.0, 0.0, 0.0], "r²SCAN+rVV10": [0.0, 0.0, 0.0], "optB88-vdW": [0.0, 0.0, 0.0], "RPBE": [0.0, 0.0, 0.0], "range": [0.0, 0.0, 0.0], "range_without_RPBE": [0.0, 0.0, 0.0]}}}, "in_rev-vdW-DF2": {"apart": {"BH2N(CH3)2*": "B to 3 Mo; H to 1 Mo (×2); N to 1 Mo", "BHN(CH3)2*": "B to 4 Mo; H to 1 Mo; N to 1 Mo", "H*": "H to 2 Mo"}, "along_the_path": {"before": {"eV_against_the_top_on_the_structures_mesh": -0.05, "parting_B1–H2_Å": 1.4, "bonded": "B to 4 Mo; H to 1 Mo (×2); N to 1 Mo"}, "top": {"eV_against_the_top_on_the_structures_mesh": 0.0, "parting_B1–H2_Å": 1.77, "bonded": "B to 4 Mo; H to 2 Mo; H to 1 Mo; N to 1 Mo"}, "after": {"eV_against_the_top_on_the_structures_mesh": -0.27, "parting_B1–H2_Å": 2.79, "bonded": "B to 4 Mo; H to 3 Mo; H to 1 Mo; N to 1 Mo"}}, "at_the_top": {"bonds_to_the_slab_Å": {"B1–Mo(s)": [2.3, 2.38, 2.46, 2.48], "H2–Mo(s)": [1.86, 2.05], "H3–Mo(s)": [1.85], "N4–Mo(s)": [2.26]}, "own_bonds_Å": {"B1–H3": 1.34, "B1–N4": 1.53, "N4–C5": 1.49, "N4–C9": 1.47}, "bader_charge_e": -0.89, "bader_charges_e": {"B1": 0.67, "N4": -1.36, "C5": 0.28, "C9": 0.31}, "work_function_eV": {"clean": 4.45, "with_it": 3.81}, "d_band_centre_of_the_bonded_atoms_when_clean_eV": -0.21, "largest_move_of_a_slab_atom_Å": 0.15, "wavenumbers_cm-1": "539i 79 125 139 204 229 238 267 325 434 456 504 547 789 805 939 1007 1070 1098 1130 1213 1374 1391 1408 1414 1428 1433 1446 1511 1575 2827 2895 2907 2976 2996 3011", "structure_Å": "B1 0.00 0.00 0.49; H2 -1.16 1.31 0.22; H3 1.00 0.74 1.00; N4 -0.59 -0.70 1.72; C5 0.45 -1.25 2.63; H6 1.23 -1.75 2.03; H7 0.00 -1.98 3.31; H8 0.92 -0.44 3.21; C9 -1.56 0.05 2.54; H10 -2.08 -0.63 3.23; H11 -2.32 0.55 1.90; H12 -1.06 0.85 3.11; Mo(s) -1.28 0.51 -1.45; Mo(s) 0.72 -1.38 -1.42; Mo(s) 1.68 1.02 -0.70; Mo(s) -1.20 -2.13 0.08; Mo(s) -0.35 2.96 -0.69"}}, "notes": ["No barrier was sought between the gas and its adsorbed state."], "run_times": ["a search for a fragment's poses with the learned potential PET-MAD (78 atoms): 606 s on 16 vCPUs (Intel Xeon).", "a search for a step's saddles with the learned potential PET-MAD (78 atoms): 257 s on 16 vCPUs (AMD EPYC).", "rev-vdW-DF2 search for a saddle and its ends in our DFT code, with the learned potential PET-MAD choosing the steps (78 atoms): 500 s on 16 vCPUs (AMD EPYC).", "rev-vdW-DF2 relaxation of a slab in our DFT code (66 atoms): 29 s on 16 vCPUs (AMD EPYC).", "rev-vdW-DF2 single point on a slab in our DFT code, with a search for lower electronic states, 3 runs (66 to 78 atoms): 16 to 398 s each on 16 vCPUs (AMD EPYC).", "r²SCAN+rVV10 single point on a slab in our DFT code, with a search for lower electronic states, 2 runs (66 to 78 atoms): 117 to 236 s each on 16 vCPUs (AMD EPYC, Intel Xeon).", "optB88-vdW single point on a slab in our DFT code, with a search for lower electronic states, 2 runs (66 to 78 atoms): 36 to 65 s each on 16 vCPUs (AMD EPYC).", "RPBE single point on a slab in our DFT code, with a search for lower electronic states, 2 runs (66 to 78 atoms): 34 to 38 s each on 16 vCPUs (AMD EPYC).", "searches for saddles and their ends with a learned potential, and not DFT (78 atoms): 22 s on one shared H100.", "rev-vdW-DF2 force constants of an adsorbate by finite differences in our DFT code, 2 runs (78 atoms): 505 to 569 s each on 16 vCPUs (AMD EPYC)."]}